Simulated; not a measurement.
{"formula": "Sc4AsTe2Se", "space_group": "P2/m", "property": "optical response and colour of a metal", "method": {"name": "r²SCAN", "program": "dft", "known_error": "In our tests on 21 metals, its reflectance near 633 nm missed the measured one by 4 percentage points in the median, but by 19 to 28 in copper, TiN and AuAl₂, and in an earlier test by 38 in VN."}, "notes": ["The spectrum is that of independent particles, without local fields or spin–orbit coupling. The free electrons' damping isn't calculated, but taken as 0.1 eV. The transitions between bands are smeared by 0.1 eV, and their lifetimes, which would smooth peaks and dips, are left out.", "A reflectance is a flat surface's at normal incidence, and the colour is that of its mirror reflection in daylight. They and ε are means over polarisations. The film is free-standing and has that mean ε, and the sunlight is AM1.5G. The sphere is far smaller than the wavelength, and a value for a range is a mean over photon energy. The dip is the lowest clear local minimum from 390 to 750 nm, and its place is only rough.", "The lowest plasmon is taken as the first energy at which ε₁ rises through zero with an ε₂ under 2, or under 5 if that zero is sharp. The strongest peak of energy loss can lie far higher. Over 8 eV ε₁ often grazes zero, so the plasmon can be many eV wide, and another zero could have counted. Its energy hasn't been tested against measurement."], "values": {"unscreened_plasma_energy_of_free_electrons_eV": 3.22, "least_unscreened_plasma_energy_over_polarisations_eV": 2.27, "polarisation_of_plasmon_and_onset": "in the direction in which the crystal conducts best", "lowest_plasmon_eV": 17.27, "interband_onset_eV": null, "reflectance_percent": {"450 nm": 26, "550 nm": 27, "633 nm": 30, "650 nm": 30}, "permittivity_at_633_nm": {"ε1": 2.5, "ε2": 6.7}, "dip_in_reflectance": {"wavelength_nm": 470, "reflectance_percent": 26}, "interband_ε2": {"0.5 eV": 36, "0.75 eV": 8.8, "1 eV": 5.6, "1.25 eV": 11, "1.5 eV": 13, "2 eV": 6.5, "3 eV": 6.1, "5 eV": 8.7}, "colour_CIELAB": {"L*": 59, "a*": 2, "b*": 2, "C*": 3}, "sunlight_absorbed_by_an_opaque_piece_percent": 58, "daylight_through_a_10_nm_film_percent": 54, "width_of_hyperbolic_range_eV": 0.52, "absorption_of_a_small_sphere_in_water_um2_per_um3": {"400 to 700 nm": 15, "700 to 1350 nm": 13}, "mean_interband_ε2_from_800_to_2500_nm": 11}, "structure": {"cell": {"a": 6.899, "b": 3.982, "c": 7.055, "beta": 108.99}, "sites": [["Sc", "2m", 0.2556, 0, 0.7871], ["Sc", "2n", 0.2305, 0.5, 0.212], ["As", "1a", 0, 0, 0], ["Te", "1f", 0, 0.5, 0.5], ["Te", "1g", 0.5, 0, 0.5], ["Se", "1e", 0.5, 0.5, 0]], "relaxed_in": "r²SCAN", "starting_structure": "a calculated one from the Alexandria database"}, "ground_state": {"method": "r²SCAN", "program": "dft", "energy_above_hull_meV_per_atom": 40, "magnetic_order": "none"}, "notes_on_the_results": {"notes": ["The free electrons' plasma energy is 3.22 eV (3.7 along a, 3.5 along b and 2.3 perpendicular to the ab plane). The plasmon is given for light polarised in the direction in which the crystal conducts best. That polarisation's ε₁ first rises through zero at 1.61 eV, but with an ε₂ of 6.3 that is too damped to count as a plasmon. The lowest zero that is sharp, or has little loss, is the plasmon at 17.27 eV.", "Up to 8 eV, the mean ε₂ of the transitions between bands has local peaks of 14 at 1.4 eV and 10 at 4.1 eV. For light polarised in the direction in which the crystal conducts best, the ε₂ of the transitions between bands is already over 1 at 0.3 eV, the lowest energy that is looked at, so no onset is given. A clear window, in which it stays under 1 just above the plasmon, is looked for only where the plasmon lies under 5 eV.", "At 633 nm, depending on the polarisation, the reflectance runs from 26 to 36%, a contrast of 9 points by the unrounded values.", "Between 0.5 and 5 eV, a small sphere of it in water absorbs with its most prominent peak at 1.80 eV, where its cross-section for each volume is 17 μm² per μm³ and ε is 1.7 + 5.9i for the polarisation that absorbs most. By 5 eV that cross-section has risen further, to 47. The sphere's plasmon needs ε₁ near −3.5 and a small ε₂.", "From 0.65 eV to 1.17 eV the crystal is hyperbolic: ε₁ is negative for one polarisation and positive for another, and in both larger in size than ε₂. The loss matters least at 0.83 eV, where ε is −26 + 9.2i along b and 13 + 4.7i perpendicular to the ab plane. Its lower end is set by the positive ε₁, and just beyond it ε is 4.8 + 5.4i perpendicular to the ab plane. Its upper end is set by the negative ε₁, and just beyond it ε is −5.3 + 5.3i along b."]}, "run_times": {"this_property": ["r²SCAN single point with independent-particle optics (8 atoms, 336 k-points, 168-point k-mesh for the optics, 126 bands, k·p interpolation between the k-points): 99 s on 4 vCPUs (AMD EPYC)."]}}